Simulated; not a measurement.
{"formula": "AgMnAs2O7", "space_group": "C2", "property": "effective masses", "method": {"name": "r²SCAN+U without spin–orbit coupling or phonons, as the bare bands' conductivity masses, averaged over each edge's carriers at 300 K", "program": "The DFT code and BoltzTraP2 26.3.1", "known_error": "We have no test on magnets, whose masses depend strongly on the functional and the U."}, "notes": ["A carrier's mass is the harmonic mean over directions.", "The distance to the next band is the least at one k-point, among the states within 0.1 eV of the edge.", "The moments are held in their order, which a real crystal may have lost at 300 K. Another order, even of nearly the same energy, can halve or double a heavy mass.", "These masses can depend strongly on the U, and with the same U two codes differed by a quarter in one of our tests. Real carriers in such a crystal may hop as small polarons, which are left out.", "The remaining notes are on the crystal's structure and ground state.", "In our tests on oxides, the gap in r²SCAN with a U missed measured ones by 0.5 eV on average, and was about as often too wide as too narrow.", "r²SCAN+U can choose the wrong magnetic order, or give one to a crystal that really has none."], "caution": "Some of these results are doubtful; see the notes after them.", "values": {"electron_mass_mₑ": 2.3, "electron_masses_by_direction_mₑ": {"at 24° from [101]": 1.4, "along b": 2.0, "at 3° from [10−1]": 10}, "electron_density_of_states_mass_mₑ": 2.7, "effective_density_of_conduction_states_at_300_K_per_cm3": 1.1e+20, "distance_to_the_next_conduction_band_of_its_spin_eV": 1.74, "hole_mass_mₑ": 2.5, "hole_masses_by_direction_mₑ": {"at 12° from [101]": 1.5, "along b": 2.1, "at 8° from [10−1]": 14}, "hole_density_of_states_mass_mₑ": 4.3, "effective_density_of_valence_states_at_300_K_per_cm3": 2.3e+20, "distance_to_the_next_valence_band_of_its_spin_eV": 0.08}, "structure": {"cell": {"a": 6.847, "b": 8.619, "c": 4.747, "beta": 98.81}, "sites": [["Ag", "2a", 0, 0, 0], ["Mn", "2a", 0, 0.3879, 0], ["As", "4c", 0.2195, 0.7268, 0.4156], ["O", "2b", 0, 0.8094, 0.5], ["O", "4c", 0.1262, 0.2165, 0.2759], ["O", "4c", 0.1741, 0.5605, 0.2444], ["O", "4c", 0.2203, 0.3755, 0.7938]], "relaxed_in": "r²SCAN+U (U = 1.7 eV on Mn)", "starting_structure": "a calculated one from the Open Quantum Materials Database"}, "ground_state": {"method": "r²SCAN+U", "program": "dft", "energy_above_hull_meV_per_atom": 24, "magnetic_order": "antiferromagnetic", "kind_of_order_is_decided_in_this_method": false}, "notes_on_the_results": {"notes": ["The gap of these bands, 0.34 eV, is well under HSE06's, 1.50, but HSE06 can overstate the gaps of such compounds, so either may be the nearer.", "The real crystal may be a metal, without these band edges.", "The magnetic cell is twice as large as the crystal's primitive cell. That folds the bands, so the next band can be the same one, brought from another wavevector.", "The remaining notes are on the crystal's structure and ground state.", "The magnetic order is undecided, since the lowest states are too close to rank with confidence.", "The gap depends on the order: in r²SCAN+U and on the same k-points, another state, with a net moment of 4.0 μB per formula unit, has a gap that is 0.20 eV narrower."]}, "run_times": {"this_property": ["r²SCAN+U single point with band energies, 6 runs (22 atoms, 144 k-points, spin-polarised): from 27 s (bands at 1 k-point) to 2.3 min (bands at 320 k-points) on 16 vCPUs (AMD EPYC), summing to 8.7 min.", "BoltzTraP2, band interpolation and Boltzmann transport (22 atoms, 6 bands, 488 irreducible k-points): 8 s on 4 vCPUs (AMD EPYC).", "Together these used 2.3 vCPU-hours."]}}